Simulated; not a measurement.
{"formula": "InZr2(PO4)3", "space_group": "R-3c", "property": "lattice thermal conductivity", "of": {"temperature_K": 600}, "method": {"name": "the phonons' Boltzmann equation with three-phonon, four-phonon and isotope scattering, and wave-like tunnelling between branches, on forces from r²SCAN", "program": "The DFT code, phono3py 4.13 and FourPhonon 1.3, with our own scripts for the force constants", "known_error": "In our tests near 300 K, some in PBEsol, crystals that were too anharmonic for this method or had imaginary modes came out at 0.3 to 4 times the measured value."}, "notes": ["The crystal is taken as perfectly ordered, and any mixing of its elements on one kind of site, as in a solid solution, would usually lower the conductivity, and greatly if their masses differ widely.", "Wavevectors q are in the reciprocal axes of the conventional cell.", "The remaining notes are on the crystal's structure and ground state.", "The gap in r²SCAN is typically 20 to 30% too narrow, by our tests."], "caution": "Some of these results are doubtful; see the notes after them.", "structure": {"cell": {"a": 8.738, "c": 24.357}, "sites": [["In", "6b", 0, 0, 0], ["Zr", "12c", 0, 0, 0.1506], ["P", "18e", 0.2858, 0, 0.25], ["O", "36f", 0.0261, 0.2005, 0.9019], ["O", "36f", 0.0491, 0.2122, 0.2002]], "relaxed_in": "r²SCAN", "starting_structure": "a guess, made by putting other elements into another crystal's structure, and relaxing or resizing it with learned potentials"}, "values": {"conductivity_W_per_m_K": null}, "ground_state": {"method": "r²SCAN", "program": "dft", "energy_above_hull_meV_per_atom": 0, "magnetic_order": "none"}, "notes_on_the_results": {"notes": ["The conductivity isn't settled, since the calculation gives its phonons a mean width of 17.6% of their frequencies, counting none as over 100%, which is too wide for the method, whose limit is 8%. That width may be the method's error, since the crystal has stiff bonds, with phonons up to 1217 cm⁻¹, and where such bonds swing, as in a molecular ion, this method can overstate four-phonon scattering. Without four-phonon scattering, whose calculated rates are unsure once they are so high, the mean width would be 6.6%. The fitted force constants give no imaginary phonon.", "The solution itself came to 1.02 W/(m K), as a mean over directions. That and the figures below may be far off, and count as no values. In our tests, crystals that were too anharmonic mostly came out at 0.4 to 0.9 times their measured conductivities, but CuI at 4 times. The force constants were fitted to the forces in 40 randomly displaced supercells, with Born charges found by perturbation theory with r²SCAN.", "By direction, the solution came to 1.01 W/(m K) in the plane of a and b, and 1.04 along c.", "The heat capacity is 2.42 MJ/(m³ K). In displacements as large as classical thermal motion's, the cubic forces are 18% of the harmonic ones. The strongest bonds set that figure, which says little of a loosely held atom. Over all the modes, most of which carry little heat, the phonons' widths are on average 17.6% of their frequencies, and would be 6.6% without four-phonon scattering. Four-phonon collisions make 42% of the scattering of those that carry the heat.", "Half of the heat is carried by phonons below 180 cm⁻¹, and nine tenths below 387, in a spectrum that reaches 1217 and whose widest gap runs from 644 to 1001. Half is carried by free paths of over 0.43 nm, in modes that hold 7.9% of the heat capacity. Half is carried by phonons that are faster than 1.9 km/s, and half by those that live longer than 0.24 ps. These medians follow whichever modes still carry the heat, so more scattering can raise them.", "By frequency, in steps of 100 cm⁻¹ from zero, the shares of the heat are 24, 34, 19, 15, 2 and 4%, with 3% above 600. By branch, counted from the lowest at each wavevector, the first 6 carry 3, 1, 0, 0, 1 and 5%, and the other 102 together 90%.", "These are the 8 modes with the largest shares of the heat on this mesh of 225 wavevectors, each with its number of equivalent wavevectors, its frequency, speed and lifetime, and their joint share: branch 1 at q = (1/5, 0, 0), ×6, 25 cm⁻¹, 1.7 km/s, 2.7 ps, 1.6%; branch 6 at q = (1/5, 0, 1/3), ×6, 42 cm⁻¹, 2.4 km/s, 1.0 ps, 1.0%; branch 29 at q = (0, 1/5, 1/3), ×6, 180 cm⁻¹, 4.9 km/s, 0.32 ps, 0.8%; branch 12 at q = (0, 1/5, 1/3), ×6, 81 cm⁻¹, 4.9 km/s, 0.18 ps, 0.8%; branch 14 at q = (1/5, 1/5, 2/3), ×12, 95 cm⁻¹, 3.0 km/s, 0.32 ps, 0.6%; branch 54 at q = (1/5, 1/5, 4/3), ×12, 352 cm⁻¹, 3.7 km/s, 0.21 ps, 0.6%; branch 34 at q = (2/5, 1/5, 1/3), ×12, 201 cm⁻¹, 3.7 km/s, 0.20 ps, 0.6%; branch 6 at q = (0, 1/5, 2/3), ×6, 47 cm⁻¹, 2.6 km/s, 0.64 ps, 0.6%. The modes nearest Γ also stand for the longer waves that the mesh misses, so their shares, and those of the lowest frequencies, depend on the mesh. The four-phonon rates are sampled at random, so the lifetime and share of a mode that is scattered mostly that way can be far off.", "It would be 24% higher without four-phonon scattering, the same with one isotope of each element, and the same by relaxation times. Tunnelling between modes gives 80% of it, or 0.82 W/(m K), which is left out of the shares of the heat above. In grains of 100 nm, whose walls scatter every phonon, it is 1.02 W/(m K), or 100% as much. That includes 0.82 W/(m K) of tunnelling, which was calculated again with the walls' scattering added to the modes' widths. Of the heat in those grains, tunnelling aside, half is carried below 180 cm⁻¹ and nine tenths below 387, and the lowest three branches carry 4%. With tunnelling, the conductivity within such a grain is 1.01 W/(m K) along a, 1.01 along b and 1.04 along c. Tunnelling isn't calculated again for the mean values without four-phonon scattering and with one isotope of each element, but is held at 0.82 W/(m K).", "By the fitted force constants, the lowest optical mode at Γ is 32 cm⁻¹, moving the atoms mostly perpendicular to c, with 95% of its kinetic energy on In; and the lowest mode of the waves that double the cell, at q = (0, 1/2, 1), is 27 cm⁻¹, moving the atoms mostly perpendicular to c, with 95% of its kinetic energy on In. Under 40 cm⁻¹ the fit can be off by tens of cm⁻¹, and can hide a weak instability. A mode can be low because its atoms are heavy, so these shares needn't show which atom is held most loosely.", "At 600 K its phonons are strongly damped. Heat then also shifts their frequencies, which is left out, and can change the value by a third or more. The widths and the four-phonon share may be too high, and the conductivity too low, since the crystal has stiff bonds, with phonons up to 1217 cm⁻¹, and where such bonds swing, as in a molecular ion, this method can overstate four-phonon scattering.", "A separate calculation of its harmonic spectrum, by frozen waves, found no imaginary mode at its own wavevectors."]}, "run_times": {"this_property": ["Drawing of randomly displaced supercells: 3 s on 4 vCPUs (AMD EPYC).", "r²SCAN single point, 44 runs: from 11 s (108 atoms, 2 k-points) to 43 s (180 atoms, 4 k-points) on 16 vCPUs (AMD EPYC), summing to 15 min.", "r²SCAN DFPT permittivity and Born charges with their ground state (36 atoms, 25 k-points, further k-points of its own for the field's response): 23 s on 16 vCPUs (AMD EPYC).", "phono3py and FourPhonon, phonon Boltzmann transport with three-phonon scattering and randomly sampled four-phonon processes, after a fit of force constants to given forces (36 atoms, 225 three-phonon q-points): 9.0 min on 16 vCPUs (AMD EPYC).", "Together these used 6.5 vCPU-hours."]}}